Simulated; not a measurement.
{"formula": "FeSi4P4", "space_group": "P1", "property": "self-trapping of a carrier as a small polaron", "of": {"carrier": "hole"}, "method": {"name": "r²SCAN supercell at one k-point, searched from several distortions in PBEsol, with the carrier's self-interaction avoided by taking its energy from an orbital of the distorted, neutral cell and its forces from a run with a twentieth of it", "program": "VASP 6.6.1, with our DFT code for the permittivities", "known_error": "In 34 cases in oxides and halides, of which only three were free holes, it agreed with measurement on whether a carrier traps itself."}, "notes": ["A starting distortion around a single atom was calculated for Fe and P, and for no other element. The ions of Fe are kept low-spin, and the method hasn't been tested on them.", "Only a few of the crystal's bonds and sites were distorted, so a trap elsewhere isn't ruled out.", "The remaining notes are on the crystal's structure and ground state.", "The gap in r²SCAN is typically 20 to 30% too narrow, by our tests."], "values": {"trapping_energy_eV": 0.0}, "structure": {"cell": {"a": 4.873, "b": 5.545, "c": 6.06, "alpha": 85.34, "beta": 68.37, "gamma": 70.39}, "sites": [["Fe", "1a", 0, 0, 0], ["Si", "1a", 0.2385, 0.3382, 0.431], ["Si", "1a", 0.3458, 0.5999, 0.8853], ["Si", "1a", 0.681, 0.7771, 0.2165], ["Si", "1a", 0.8473, 0.9715, 0.6973], ["P", "1a", 0.1568, 0.0112, 0.3092], ["P", "1a", 0.3296, 0.2194, 0.7686], ["P", "1a", 0.6341, 0.3998, 0.1177], ["P", "1a", 0.7637, 0.6423, 0.5646]], "relaxed_in": "r²SCAN", "starting_structure": "a calculated one from the Materials Project"}, "ground_state": {"method": "r²SCAN", "program": "our DFT code", "energy_above_hull_meV_per_atom": 0, "magnetic_order": "none"}, "notes_on_the_results": {"notes": ["The supercell has 63 atoms, and its images lie 9.5 Å apart. In that cell, at one mean-value k-point, away from Γ, VASP relaxed two starting distortions with PBEsol, in which none bound the hole, and then the likeliest of them with r²SCAN. In r²SCAN, at that k-point, the undistorted cell's highest filled orbital is 79% on Fe, 14% on P and 7% on Si, counting only what lies within spheres about the atoms.", "No self-trapped hole was found. From the likeliest starting structure it spread too far to count as localised in both functionals, even when the forces that it exerts on the atoms were artificially increased. So the trapping energy is given as 0. A large polaron, wider than the cell, isn't ruled out."]}, "run_times": {"this_property": ["Our DFT code, r²SCAN single point (9 atoms, 75 k-points): 10 s on 4 vCPUs (Intel Xeon 6975P-C).", "Our DFT code, r²SCAN DFPT Γ-point phonons, permittivity and Born charges with their ground state (9 atoms, 120 k-points, further k-points of its own for the field's response): 60 s on 16 vCPUs (AMD EPYC)."]}}